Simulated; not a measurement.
{"material": "amorphous SiO₂/largely crystalline HfO₂ with an oxide layer of 50% Ge and 50% Li, at 3.6×10¹⁴ cations/cm²", "family": "thinner and thicker dipole layers between amorphous silica and largely crystalline hafnia", "design": {"dopant": "Li", "codopant": "Ge", "share": 50, "cations": 4}, "added_cations_1e14_per_cm2": {"Ge": 1.81, "Li": 1.81}, "method": "Learned potentials made this structure. NEP89 quenched the two films, and PET-MAD relaxed them, and then, with every mass set to 25 u, melted the middle of the stack at 5000 K, held it at 3200 K for 4.5 ps, cooled it to 1400 K in 9 ps and then to 100 K, and relaxed it. r²SCAN at 500 eV (PAW, Γ point, dipole correction) then relaxed it for up to 12 steps, towards 0.12 eV/Å. Atoms tagged 0 stayed where the potentials put them, and those tagged 2 moved as one body. The undoped stacks' and crystalline oxides' values were calculated beforehand in the DFT code, with the same PAW files. A threshold shift is the vacuum step of a blank, which is the same stack with a layer of HfO₂, less this stack's. The blank's layer has as many cations as this one. What HSE06 adds to the blank is taken from a blank with eight. No cell was tested for whether bonds still join the silica to the hafnia.", "check_against_measurements": "At this dose the method failed its check. With La, Al and Y, mean shifts from the blank were 0.165 V off, where predicting no shift gives 0.166, though the three came out in the measured order. From the stack with no layer, which wasn't the check's zero, they were 0.05 V off. The measured values were interpolated or scaled from other doses, and the other elements and quantities are unchecked at this one. No measured shift was compared for Ge. No measured shift was compared for Li.", "limits": "There is no silicon channel, gate metal or fixed charge, and the layer was put at the interface by hand. The potentials have no explicit long-range electrostatics. PET-MAD's energies favour large dipoles more than r²SCAN's do, so it probably exaggerates differences between layers. The slab's free faces can set its gap. The melt's height is fixed by an assumed volume for each oxide, which the added thickness mostly repeats.", "note": "This is one small glass. Its step scatters from glass to glass by 0.6 to 1.2 V, depending on the layer, so only the mean of many is a prediction. A state's shares are as the DFT code divides it among the atoms, and another division would give other shares.", "zero_of_the_shifts": "The blank only adds HfO₂ to HfO₂, which should shift nothing, yet its vacuum step lies 0.21 ± 0.05 V from that of the stack with no layer, for an unknown cause. So the zero of these shifts is unsure by about that much, and those from the blank were mostly more negative than the measured ones.", "threshold_shift_of_all_cells_V": {"mean": -0.476, "standard_error": 0.076, "cells": 126, "mean_from_the_stack_with_no_layer": -0.257}, "r2SCAN": {"vacuum_step_hafnia_less_silica_eV": -1.786, "slab_gap_eV": 3.806, "highest_filled_state_shares": {"Si": 0.03, "O": 0.94, "Hf": 0.0, "Ge": 0.0, "Li": 0.02}, "lowest_empty_state_shares": {"Si": 0.0, "O": 0.54, "Hf": 0.19, "Ge": 0.26, "Li": 0.0}, "threshold_shift_V": 0.042, "largest_force_left_eV_per_angstrom": 0.502, "dopants": {"Ge": {"effective_coordination_number": 3.99, "oxygen_bond_angstrom": 1.759, "share_of_its_oxygens_on_Si": 0.25, "share_of_its_oxygens_on_Hf": 0.75}, "Li": {"effective_coordination_number": 3.37, "oxygen_bond_angstrom": 1.91, "share_of_its_oxygens_on_Si": 0.71, "share_of_its_oxygens_on_Hf": 0.71}}, "Si_O_Si_bridges": 44, "oxygens_on_one_Si": 8, "O_O_bonds": 0}, "structure_from_the_learned_potentials": {"cell_angstrom": [10.5, 10.5, 28.0], "elements": "Si O O O O O O Si O Si O O Si O Si Si O O O O O O O Si O Si Si Si O Si O O Si O Si O O O Si Si O O O O O O Si Si O O O O O O Si Si O O O O O Si Si O O O O Si O Si O Si O Hf Hf O Hf Hf Hf O O Hf Hf O O Hf Hf O Hf O O O O O O O Hf O Hf Hf O O O Hf O O O O O O Hf O O Hf O O O Hf O O O Hf O O O Hf O Hf O O O O O O O Hf Hf O Hf Hf O O O O Ge Li O Ge O O Li O O", "tags": "000101010101000101100110101010011100000101101001111000110010110010111110122221212221221211212122211112212211221111111222222112211121212112212111111111111", "positions_angstrom": [[4.192, 7.309, 6.538], [10.113, 2.678, 7.214], [5.676, 0.878, 5.416], [3.63, 5.034, 12.47], [7.445, 2.252, 6.922], [4.244, 7.544, 12.498], [2.158, 2.069, 6.693], [5.657, 8.29, 12.162], [2.629, 6.923, 6.311], [0.308, 2.401, 12.012], [1.363, 6.406, 8.639], [2.12, 6.644, 11.111], [7.486, 5.762, 8.873], [6.693, 7.176, 8.76], [5.198, 10.013, 6.235], [8.402, 0.3, 10.085], [8.448, 8.192, 6.672], [7.819, 5.036, 10.307], [9.296, 8.24, 12.874], [10.499, 6.681, 6.271], [5.989, 3.708, 5.548], [3.322, 2.9, 10.961], [10.481, 7.915, 10.475], [3.377, 1.341, 7.488], [1.109, 9.328, 12.447], [1.363, 6.176, 7.011], [8.135, 7.604, 13.831], [5.959, 2.256, 6.298], [5.828, 9.742, 12.837], [1.162, 3.162, 7.374], [6.44, 9.789, 7.256], [9.02, 4.916, 12.736], [0.82, 6.565, 10.156], [9.548, 10.287, 11.118], [8.837, 1.728, 7.519], [5.156, 6.067, 6.179], [8.263, 9.516, 9.075], [6.666, 4.734, 7.918], [5.213, 7.354, 9.376], [9.152, 4.775, 14.357], [4.788, 8.552, 5.632], [5.516, 1.804, 12.808], [4.566, 6.137, 10.24], [4.737, 2.256, 7.398], [7.126, 0.667, 11.01], [1.644, 3.34, 8.93], [6.424, 5.077, 6.324], [6.666, 0.656, 12.571], [7.741, 0.73, 13.721], [3.134, 2.869, 13.745], [9.442, 2.946, 11.313], [8.926, 6.031, 8.189], [8.643, 1.626, 9.126], [3.774, 10.405, 6.904], [2.863, 3.638, 12.357], [9.135, 4.563, 11.184], [4.245, 7.67, 8.136], [7.83, 5.786, 5.824], [5.543, 8.481, 10.53], [1.404, 4.589, 6.688], [0.113, 4.283, 14.948], [10.219, 8.928, 11.724], [8.938, 6.659, 6.679], [8.978, 0.225, 6.907], [0.228, 1.533, 13.392], [2.813, 1.052, 8.986], [10.39, 5.299, 10.494], [2.246, 2.215, 9.956], [1.125, 1.528, 10.899], [3.628, 6.361, 11.575], [6.871, 7.381, 12.783], [8.029, 9.513, 7.464], [5.703, 7.497, 17.086], [9.467, 1.587, 22.157], [4.219, 9.42, 21.056], [0.72, 7.981, 22.58], [5.968, 1.585, 22.158], [0.628, 3.581, 16.802], [9.467, 6.836, 22.156], [3.455, 0.256, 14.129], [2.469, 8.304, 20.764], [7.716, 9.423, 21.059], [2.468, 6.833, 22.153], [4.155, 4.409, 18.906], [0.714, 5.54, 22.523], [0.718, 4.17, 21.054], [9.455, 6.05, 18.521], [7.713, 5.543, 22.53], [2.236, 0.962, 18.567], [1.033, 9.806, 18.732], [7.719, 2.735, 22.583], [9.555, 2.202, 16.798], [5.968, 3.056, 20.768], [1.12, 9.573, 15.527], [7.719, 7.984, 22.584], [4.217, 7.981, 22.582], [7.716, 4.173, 21.057], [1.244, 3.719, 12.273], [7.708, 8.563, 17.118], [5.952, 0.525, 18.412], [7.63, 9.789, 18.959], [2.468, 3.053, 20.762], [4.216, 2.732, 22.582], [0.604, 8.601, 17.166], [7.713, 0.294, 22.532], [9.456, 0.334, 20.572], [6.288, 10.088, 16.759], [2.523, 4.715, 16.823], [0.72, 2.732, 22.581], [2.463, 0.329, 20.571], [2.4, 5.891, 18.489], [9.401, 9.907, 17.128], [4.221, 9.656, 18.74], [4.035, 3.304, 17.112], [0.562, 1.856, 18.888], [4.204, 6.884, 19.011], [2.657, 7.74, 17.13], [0.718, 9.42, 21.055], [9.466, 8.308, 20.768], [5.963, 0.333, 20.572], [0.714, 0.291, 22.525], [4.218, 4.171, 21.055], [2.464, 5.579, 20.57], [7.469, 1.856, 18.212], [5.002, 2.199, 15.7], [5.968, 6.833, 22.156], [5.962, 5.582, 20.57], [5.98, 5.781, 18.493], [9.36, 4.743, 17.066], [0.764, 4.524, 18.784], [4.218, 0.29, 22.527], [8.656, 6.298, 14.661], [5.969, 8.306, 20.768], [4.24, 1.737, 18.435], [9.455, 5.583, 20.571], [7.807, 3.495, 16.962], [9.317, 0.873, 18.412], [9.467, 3.057, 20.768], [2.468, 1.584, 22.155], [1.526, 0.02, 13.913], [4.217, 5.539, 22.526], [9.5, 7.438, 16.968], [7.672, 4.494, 18.92], [2.212, 2.148, 16.861], [4.23, 8.162, 17.784], [6.772, 10.113, 14.887], [7.691, 8.544, 15.069], [4.398, 1.725, 14.139], [7.641, 7.024, 18.582], [8.086, 3.676, 14.953], [8.972, 1.82, 14.446], [0.751, 7.068, 18.698], [5.906, 4.392, 16.985]]}, "structure_after_r2SCAN": {"cell_angstrom": [10.5, 10.5, 28.0], "elements": "Si O O O O O O Si O Si O O Si O Si Si O O O O O O O Si O Si Si Si O Si O O Si O Si O O O Si Si O O O O O O Si Si O O O O O O Si Si O O O O O Si Si O O O O Si O Si O Si O Hf Hf O Hf Hf Hf O O Hf Hf O O Hf Hf O Hf O O O O O O O Hf O Hf Hf O O O Hf O O O O O O Hf O O Hf O O O Hf O O O Hf O O O Hf O Hf O O O O O O O Hf Hf O Hf Hf O O O O Ge Li O Ge O O Li O O", "tags": "000101010101000101100110101010011100000101101001111000110010110010111110122221212221221211212122211112212211221111111222222112211121212112212111111111111", "positions_angstrom": [[4.192, 7.309, 6.538], [10.113, 2.678, 7.214], [5.676, 0.878, 5.416], [3.695, 5.063, 12.496], [7.445, 2.252, 6.922], [4.125, 7.648, 12.432], [2.158, 2.069, 6.693], [5.473, 8.443, 11.985], [2.629, 6.923, 6.311], [0.29, 2.54, 12.004], [1.363, 6.406, 8.639], [2.13, 6.534, 11.091], [7.486, 5.762, 8.873], [6.693, 7.176, 8.76], [5.198, 10.013, 6.235], [8.375, 0.307, 10.073], [8.448, 8.192, 6.672], [7.737, 4.983, 10.249], [9.178, 8.222, 12.893], [10.499, 6.681, 6.271], [5.989, 3.708, 5.548], [3.303, 2.908, 10.992], [10.636, 8.039, 10.63], [3.377, 1.341, 7.488], [0.886, 9.515, 12.843], [1.363, 6.176, 7.011], [7.828, 7.649, 13.605], [5.959, 2.256, 6.298], [5.584, 9.894, 12.663], [1.162, 3.162, 7.374], [6.44, 9.789, 7.256], [8.759, 5.134, 12.568], [0.822, 6.631, 10.16], [9.463, 10.317, 11.183], [8.837, 1.728, 7.519], [5.156, 6.067, 6.179], [8.263, 9.516, 9.075], [6.666, 4.734, 7.918], [5.213, 7.354, 9.376], [8.598, 4.829, 14.148], [4.788, 8.552, 5.632], [5.376, 1.921, 12.699], [4.63, 6.146, 10.281], [4.737, 2.256, 7.398], [7.025, 0.713, 10.877], [1.644, 3.34, 8.93], [6.424, 5.077, 6.324], [6.51, 0.76, 12.405], [7.556, 0.774, 13.574], [3.112, 2.992, 13.81], [9.428, 3.065, 11.313], [8.926, 6.031, 8.189], [8.643, 1.626, 9.126], [3.774, 10.405, 6.904], [2.869, 3.703, 12.36], [9.066, 4.649, 11.112], [4.245, 7.67, 8.136], [7.83, 5.786, 5.824], [5.342, 8.63, 10.375], [1.404, 4.589, 6.688], [-0.492, 4.199, 14.664], [10.168, 9.008, 11.868], [8.938, 6.659, 6.679], [8.978, 0.225, 6.907], [0.12, 1.721, 13.397], [2.813, 1.052, 8.986], [10.312, 5.422, 10.464], [2.241, 2.219, 9.96], [1.092, 1.601, 10.927], [3.637, 6.368, 11.568], [6.746, 7.521, 12.384], [8.029, 9.513, 7.464], [4.989, 7.679, 16.613], [8.723, 1.79, 21.68], [3.475, 9.623, 20.579], [-0.024, 8.184, 22.104], [5.224, 1.788, 21.681], [-0.054, 3.563, 16.542], [8.723, 7.039, 21.679], [3.347, 0.378, 14.194], [1.725, 8.507, 20.287], [6.973, 9.626, 20.582], [1.725, 7.036, 21.676], [3.435, 4.575, 18.423], [-0.029, 5.744, 22.046], [-0.026, 4.373, 20.578], [8.725, 6.136, 18.048], [6.969, 5.746, 22.052], [1.603, 0.927, 17.829], [0.116, 9.94, 18.45], [6.975, 2.938, 22.106], [8.768, 2.259, 16.324], [5.224, 3.259, 20.291], [1.04, 10.224, 15.993], [6.975, 8.187, 22.107], [3.474, 8.184, 22.105], [6.973, 4.376, 20.58], [1.258, 3.833, 12.262], [7.045, 8.7, 16.723], [5.263, 0.745, 17.864], [6.934, 9.96, 18.474], [1.724, 3.256, 20.285], [3.472, 2.935, 22.105], [-0.06, 8.705, 16.918], [6.969, 0.497, 22.055], [8.712, 0.537, 20.095], [5.672, 10.22, 16.278], [1.79, 4.806, 16.429], [-0.023, 2.935, 22.104], [1.72, 0.532, 20.094], [1.693, 6.026, 18.034], [8.765, 10.009, 16.61], [3.446, 9.823, 18.153], [3.378, 3.498, 16.678], [-0.044, 1.978, 18.151], [3.47, 7.074, 18.54], [1.91, 7.783, 16.639], [-0.025, 9.623, 20.578], [8.723, 8.511, 20.291], [5.219, 0.536, 20.095], [-0.029, 0.494, 22.048], [3.474, 4.374, 20.578], [1.721, 5.782, 20.093], [6.812, 2.01, 17.889], [4.926, 2.271, 15.715], [5.224, 7.036, 21.68], [5.218, 5.785, 20.093], [5.263, 5.992, 18.019], [8.64, 4.768, 16.659], [0.026, 4.671, 18.377], [3.475, 0.493, 22.05], [8.096, 6.33, 14.503], [5.225, 8.509, 20.291], [3.485, 1.884, 17.959], [8.712, 5.786, 20.094], [7.005, 3.566, 16.508], [8.657, 0.952, 17.933], [8.724, 3.26, 20.291], [1.724, 1.787, 21.678], [1.389, 0.365, 14.152], [3.474, 5.742, 22.049], [8.847, 7.562, 16.595], [6.904, 4.666, 18.439], [1.654, 2.264, 16.214], [3.488, 8.299, 17.258], [6.351, 10.159, 14.528], [7.172, 8.604, 14.714], [4.372, 1.793, 14.108], [6.928, 7.178, 18.141], [7.414, 3.776, 14.537], [8.637, 1.995, 14.328], [0.048, 7.202, 18.324], [5.164, 4.661, 16.494]]}, "run_times": ["melt and quench of 2 cells with the learned potential PET-MAD, 64 runs (153 atoms): 1,897 to 5,195 s each on 4 vCPUs (AMD EPYC, Intel Xeon).", "r²SCAN relaxation, 127 runs (153 atoms): 91 to 842 s each on 16 vCPUs (AMD EPYC, Intel Xeon).", "HSE06 single point, 4 runs (153 atoms): 380 to 517 s each on 16 vCPUs (AMD EPYC)."]}